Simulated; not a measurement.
{"formula": "CaSnF6", "space_group": "P312", "property": "electric field gradients and quadrupole couplings", "method": {"name": "r²SCAN", "program": "dft", "known_error": "In our tests on 74 crystals, 83 quadrupole couplings of various elements lay typically 10% from the measured ones, and within 25% four times in five, though small ones can be far off."}, "notes": ["The gradients are for atoms at rest. Vzz is the tensor's principal value of largest size. A coupling is the size of eQVzz/h, for the isotope's tabulated quadrupole moment Q (Stone, IAEA, INDC(NDS)-0833, 2021).", "Spin–orbit coupling is left out, which can move the gradients at and beside Sn. In our tests it moved some heavy elements' by next to nothing, and Bi's in Bi₂Se₃ by over half.", "The remaining notes are on the crystal's structure and ground state.", "The gap of a halide in r²SCAN is typically 25 to 35% too narrow, by our tests."], "caution": "The crystal's structure or ground state is in some doubt; see the notes after the results.", "values": {"sites": {"Ca": {"Vzz_1e21_V_per_m2": -1.45, "asymmetry": 0.0, "Vzz_axis": "along c", "isotope": "43Ca", "quadrupole_coupling_size_MHz": 1.43, "highest_NQR_line_MHz": 0.307}, "Sn": {"Vzz_1e21_V_per_m2": -2.27, "asymmetry": 0.0}, "F": {"Vzz_1e21_V_per_m2": 11.6, "asymmetry": 0.09}}}, "structure": {"cell": {"a": 5.251, "c": 5.105}, "sites": [["Ca", "1a", 0, 0, 0], ["Sn", "1d", "1/3", "2/3", 0.5], ["F", "6l", 0.037, 0.3576, 0.2713]], "relaxed_in": "r²SCAN", "starting_structure": "a calculated one from the Alexandria database"}, "ground_state": {"method": "r²SCAN", "program": "dft", "energy_above_hull_meV_per_atom": 7, "magnetic_order": "none"}, "notes_on_the_results": {"notes": ["The remaining notes are on the crystal's structure and ground state.", "The crystal lies 7 meV per atom above another structure of this formula, one from the Materials Project in space group R-3."]}, "run_times": {"this_property": ["r²SCAN single point with electric field gradients (8 atoms, 392 k-points): 10 s on 4 vCPUs (AMD EPYC)."]}}